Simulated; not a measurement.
{"formula": "Cs2OsCl5F", "space_group": "I4mm", "property": "orbital make-up of the electronic states", "method": {"name": "r²SCAN+rVV10, with Löwdin's projections of the states", "program": "our DFT code", "known_error": "In our tests on 61 crystals, our DFT code and VASP agreed within 0.05 eV on a centre and 1 point on a share nine times in ten, but another choice of orbitals often changes a share by 10 to 60% of itself, and typically moves a centre by 0.1 eV, or by 0.3 for an early metal's d and 0.7 for a metal's p."}, "notes": ["Our DFT code projects the states on free atoms' orbitals, made orthogonal by Löwdin's method, and our own script averages over energy, so counts and shares are approximate.", "A shell's centre is the mean energy of the middle 80% of its filled states, over all its element's atoms, and its marks are the means around their 10% and 90% points. Its count includes its share of the bonds, so a formally empty shell has one too.", "What a shell has below the lowest energy that is counted, as in the 2s bands of N, O and F, is left out, so its count can be short.", "Energies are from the valence-band top, and states are counted down to −12 eV, or −17 for Cs 5p. A shell may have gaps between its marks, so its centre is a mean and needn't be a level. Weight in a distant band can pull a mark far out, and the centre too.", "The shares of the highest filled and the lowest empty state are means over any states that are degenerate with them. Those within 0.3 eV can differ, since a flatter band nearby can outweigh that state.", "The rest of the states lies in shells that aren't named, such as most elements' outer s, or in no orbital, as between the atoms. Most metals' empty p shells aren't projected on, so their neighbours' counts and shares take in part of that weight.", "The empty d shell of Cs isn't projected on, so the other atoms' shares take in part of that weight.", "These states are calculated without spin–orbit coupling, which would split Cs 5p and Os 5d.", "The remaining notes are on the crystal's structure and ground state.", "Without a U, the gap in r²SCAN+rVV10 of a compound with moments on an open d shell can be several times too narrow.", "With spin–orbit coupling a gap in r²SCAN+rVV10 is usually too narrow, so it needn't be nearer the real one than the gap without.", "The magnetic orders were compared without spin–orbit coupling, which is strong on Os, and can change which is lowest.", "r²SCAN+rVV10 can choose the wrong magnetic order, or give one to a crystal that really has none."], "caution": "The crystal's structure or ground state is in some doubt; see the notes after the results.", "values": {"filled_shells": {"Cs 5p": {"electrons_per_atom": 6.0, "centre_eV": -7.56, "lower_mark_eV": -7.7, "upper_mark_eV": -6.9}, "Os 5d": {"electrons_per_atom": 5.9, "centre_eV": -3.6, "lower_mark_eV": -6.3, "upper_mark_eV": -0.4}, "Cl 3p": {"electrons_per_atom": 5.5, "centre_eV": -3.32, "lower_mark_eV": -5.4, "upper_mark_eV": -2.0}, "F 2p": {"electrons_per_atom": 5.5, "centre_eV": -5.27, "lower_mark_eV": -6.9, "upper_mark_eV": -3.1}}, "shares_within_0.3_eV_of_the_valence_band_top_percent": {"Os 5d": 64, "Cl 3p": 33, "the rest": 3}, "shares_within_0.3_eV_of_the_conduction_band_bottom_percent": {"Os 5d": 72, "Cl 3p": 18, "F 2p": 7, "the rest": 3}, "shares_of_the_highest_filled_state_percent": {"Os 5d": 63, "Cl 3p": 36, "the rest": 1}, "shares_of_the_lowest_empty_state_percent": {"Os 5d": 73, "Cl 3p": 17, "F 2p": 7, "the rest": 4}}, "structure": {"cell": {"a": 7.171, "c": 9.9}, "sites": [["Cs", "4b", 0, 0.5, 0], ["Os", "2a", 0, 0, 0.2459], ["Cl", "2a", 0, 0, 0.0132], ["Cl", "8c", 0.2325, 0.2325, 0.2509], ["F", "2a", 0, 0, 0.4396]], "relaxed_in": "r²SCAN+rVV10", "starting_structure": "a calculated one from the Alexandria database"}, "ground_state": {"method": "r²SCAN+rVV10", "program": "our DFT code", "energy_above_hull_meV_per_atom": 5, "magnetic_order": "antiferromagnetic"}, "notes_on_the_results": {"notes": ["The highest energy at which Cs 5p holds most of the states is −7.37 eV, and the next band begins 0.30 eV above that.", "The remaining notes are on the crystal's structure and ground state.", "By the formula's charges, its Os has four 5d electrons, and in an octahedron spin–orbit coupling usually leaves such an ion with no moment (J = 0). So the real crystal may well have no moments on Os, and no order of them. In our tests K₂OsBr₆ and Ba₂YIrO₆ kept their moments even with the coupling, though both are really non-magnetic (Warzanowski et al., doi:10.1103/PhysRevB.108.125120, 2023; and Hammerath et al., arXiv:1707.06027, 2017)."]}, "run_times": {"this_property": ["Our DFT code, r²SCAN+rVV10 single point with density of states (18 atoms, 48 k-points, 384-point k-mesh for the density of states, spin-polarised): 67 s on 16 vCPUs (AMD EPYC)."]}}